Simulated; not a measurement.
{"formula": "RbEuPSe4", "space_group": "P2_1/m", "property": "magnetic ordering temperature, exchange couplings and magnons", "method": {"name": "r²SCAN+U (U = 5.4 eV on Eu) linear response, with a classical Monte Carlo", "program": "The DFT code and UppASD 6.0.2", "known_error": "It gave 0.5 to 2.9 times the measured one, and came within a quarter for none."}, "notes": ["These values belong to the calculated collinear order, which may well not be the real one, and another order would have others.", "The spins are turned slightly, with all the electrons free to relax, and the energy is mapped on E = −Σ J e·e over pairs of unit vectors, so a positive J favours parallel spins.", "The model leaves out anisotropy, which can hold a collinear order against a small gain.", "The Curie–Weiss temperature is much rougher than an ordering temperature, and can have the wrong sign where couplings compete.", "A coupling's neighbours are the number of such pairs that an atom of its first site has, on average.", "With the same couplings, quantum spins S would have mean-field and Curie–Weiss temperatures (S + 1)/S times as large as these classical ones.", "The model leaves out the spins' dipolar energy, which matters where they order at a few kelvin.", "With a U the couplings and magnons may still be too strong. Classical spins order too low, which can hide that in the temperature.", "The remaining notes are on the crystal's structure and ground state.", "r²SCAN can make the volume of a compound of divalent Eu 5% too small.", "r²SCAN puts europium's filled 4f states too high, so the real gap may be much wider than r²SCAN's.", "r²SCAN+rVV10 can choose the wrong magnetic order, or give one to a crystal that really has none."], "caution": "Some of these results are doubtful; see the notes after them.", "structure": {"cell": {"a": 6.745, "b": 6.962, "c": 9.283, "beta": 108.65}, "sites": [["Rb", "2e", 0.2212, 0.25, 0.4283], ["Eu", "2e", 0.273, 0.25, 0.9544], ["P", "2e", 0.6956, 0.25, 0.8091], ["Se", "2e", 0.8779, 0.25, 0.0544], ["Se", "2e", 0.8957, 0.25, 0.6628], ["Se", "4f", 0.4867, 0.5038, 0.7657]], "relaxed_in": "r²SCAN+rVV10", "starting_structure": "a calculated one, made by putting other elements into a structure from the Materials Project or the Crystallography Open Database and relaxing it with the learned potential PET-OMat"}, "values": {"neel_temperature_K": null, "mean_field_temperature_K": null, "curie_weiss_temperature_K": 1.2, "model_keeps_the_order": false, "magnon_bandwidth_meV": null, "mean_spins_with_what_they_induce_μB": {"Eu": 7.0}, "chief_couplings": [{"pair": "Eu–Eu", "distance_Å": 4.53, "neighbours": 2, "spins": "half opposed", "J_meV": 0.15}, {"pair": "Eu–Eu", "distance_Å": 5.33, "neighbours": 2, "spins": "half opposed", "J_meV": 0.02}, {"pair": "Eu–Eu", "distance_Å": 6.75, "neighbours": 2, "spins": "parallel", "J_meV": 0.03}, {"pair": "Eu–Eu", "distance_Å": 6.96, "neighbours": 2, "spins": "opposed", "J_meV": -0.04}]}, "ground_state": {"method": "r²SCAN+rVV10", "program": "dft", "energy_above_hull_meV_per_atom": 4, "magnetic_order": "antiferromagnetic", "kind_of_order_is_decided_in_this_method": false}, "notes_on_the_results": {"notes": ["Europium's couplings are weak, so they can be sensitive to the PAW data, to the U, and to the orbitals on which that acts, which here are orthogonalised pseudo-atomic ones.", "In this calculation it is an insulator.", "All of one atom's couplings add up to: Eu +0.15 meV. In such a sum each counts as positive where it favours this order. The model fades them out between 7 and 14 Å, and each sum is of the faded ones, though the chief couplings are given whole. In the model, parallel spins lie 0.08 meV per spin below this order, with the structure held.", "Cooled in UppASD, the model ends in a spiral or canted state, 0.08 meV per spin below this order. That gain is 51.3% of the cooled state's energy. In that state the Eu–Eu pairs at 4.53 Å that are opposed in this order have a mean cosine of +0.95, and the Eu–Eu pairs at 6.96 Å that are opposed in this order have a mean cosine of +0.81.", "In a classical Monte Carlo (UppASD) the cooled state orders at 0.37 K, against 1.2 K in mean field. Since that state isn't the collinear order that was calculated, neither of its temperatures is given as a value. Couplings from small turns may not hold so far from the calculated order, so they suggest only that turning some spins would lower it. In one direction its order has next to no stiffness, since its layers or chains are hardly coupled or since couplings cancel, and a lone layer or chain of such spins never quite orders. So the Monte Carlo's figure is only an estimate: the temperature at which the order spreads across the finite sample that was simulated, or across one of its layers. Whether and where the real crystal orders would depend on its anisotropy and on quantum fluctuations, which are left out.", "The response is on a k-mesh of 45 points, with a smearing of 0.05 eV.", "The remaining notes are on the crystal's structure and ground state.", "The magnetic order is undecided, since the lowest states are too close to rank with confidence."]}, "run_times": {"this_property": ["r²SCAN+U single point (28 atoms, 24 k-points, spin-polarised, light settings): 27 s on 16 vCPUs (Intel Xeon).", "r²SCAN+U single point with exchange couplings (28 atoms, 45 k-points, spin-polarised): 22 min on 16 vCPUs (Intel Xeon).", "UppASD, classical Heisenberg Monte Carlo temperature scan with the model's ground state (4 spins and 108 couplings per cell, supercells of some thousands of spins): 2.5 min on 2 vCPUs (AMD EPYC).", "Together these used 6.0 vCPU-hours."]}}